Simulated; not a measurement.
{"formula": "ZrNi2", "space_group": "Cmcm", "property": "plasma frequency and Fermi velocity", "method": {"name": "r²SCAN", "program": "The DFT code and BoltzTraP2 26.3.1", "known_error": "In our tests on 28 metals, its plasma frequencies missed the measured ones by 13% in the median and were mostly too high, most of all in the magnets Fe and FeSn, at 1.7 and 2.6 times the measured."}, "notes": ["BoltzTraP2 interpolated the bands from 2680 irreducible k-points. The sums over the Fermi surface are at 300 K, without spin–orbit coupling. The plasma frequency is Drude's, unscreened. All electrons are taken to have one mean free path λ, which isn't calculated. Correlations that make electrons heavier are left out."], "structure": {"cell": {"a": 3.883, "b": 8.765, "c": 4.993}, "sites": [["Zr", "4c", 0, 0.3024, 0.25], ["Ni", "4a", 0, 0, 0], ["Ni", "4c", 0, 0.5957, 0.25]], "relaxed_in": "r²SCAN", "starting_structure": "a calculated one from the Alexandria database"}, "values": {"plasma_frequency_eV": 3.68, "rms_fermi_velocity_1e5_m_per_s": 2.97, "resistivity_times_mean_free_path_1e-16_ohm_m2": 12.3, "lowest_plasma_frequency_eV": 2.95, "highest_plasma_frequency_eV": 4.05, "resistivity_times_mean_free_path_along_best_axis_1e-16_ohm_m2": 9.4, "resistivity_times_mean_free_path_along_worst_axis_1e-16_ohm_m2": 19.5}, "ground_state": {"method": "r²SCAN", "program": "dft", "energy_above_hull_meV_per_atom": 17, "magnetic_order": "none"}, "notes_on_the_results": {"notes": ["The plasma frequency is 4.05 eV along c, 3.94 along a and 2.95 along b, with a root mean square of 3.68. On their own k-mesh, these sums have 0.83 states per eV and atom at the Fermi level.", "The resistivity times λ is 9.40 × 10⁻¹⁶ Ω m² along c, 11.5 along a and 19.5 along b, with a harmonic mean of 12.3."]}, "run_times": {"this_property": ["r²SCAN single point with band energies, 4 runs (6 atoms, 480 k-points): from 29 s (bands at 172 k-points) to 45 s (bands at 320 k-points) on 4 vCPUs (Intel Xeon), summing to 2.6 min.", "r²SCAN single point with band energies, 4 runs (6 atoms, 480 k-points): from 8 s (bands at 414 k-points) to 11 s (bands at 1,340 k-points) on 16 vCPUs (AMD EPYC), summing to 37 s.", "BoltzTraP2, band interpolation and Boltzmann transport, 4 runs (6 atoms, 7 bands): from 4 s (172 irreducible k-points) to 51 s (2,680 irreducible k-points) on 4 vCPUs (AMD EPYC), summing to 70 s.", "Together these used 25 vCPU-minutes."]}}